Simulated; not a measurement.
{"formula": "Fe7CoN2", "space_group": "Fm-3m", "property": "magnetic moments under pressure", "method": {"name": "r²SCAN, from cells of slightly less and more volume with the shape and atoms relaxed, at 0 K", "program": "dft", "known_error": "In our tests of r²SCAN on three strongly magnetic metals, the net moment's fall with pressure was within 12% of the measured one in two of them, but three times too small in YFe₂, and in 29 crystals whose d ln m/d ln V was 1 or more, another meta-GGA found no magnetic order in half, and typically differed by a factor of two in the rest."}, "notes": ["The remaining notes are on the crystal's structure and ground state.", "r²SCAN can give a metal moments that are too large, or that the real one lacks, and can choose the wrong order."], "structure": {"cell": {"a": 7.565}, "sites": [["Fe", "4a", 0, 0, 0], ["Fe", "24d", 0, 0.25, 0.25], ["Co", "4b", 0.5, 0.5, 0.5], ["N", "8c", 0.25, 0.25, 0.25]], "relaxed_in": "r²SCAN", "starting_structure": "a calculated one, made by putting other elements into a structure from the Materials Project or the Crystallography Open Database and relaxing it with the learned potential PET-OMat"}, "values": {"log_moment_slope_with_log_volume": 0.42, "hydrostatic_bulk_modulus_GPa": 208}, "ground_state": {"method": "r²SCAN", "program": "dft", "energy_above_hull_meV_per_atom": 74, "magnetic_order": "ferromagnetic"}, "notes_on_the_results": {"notes": ["With 2% less and more volume (steps of 0.02 in ln V), and the shape and atoms relaxed, in the same magnetic order, the pressure changes by +4.22 and −4.11 GPa, which is a bulk modulus of 208 GPa.", "The integral of the spin density's size, which is 2.28 μB per atom, changes by −0.99% when squeezed and by +0.67% when stretched, so d ln m/d ln V is 0.42. The net moment changes by −0.153 and +0.066 μB per formula unit."]}, "run_times": {"this_property": ["r²SCAN relaxation in a fixed cell, 3 runs (10 atoms, 9×9×9 k-mesh, spin-polarised, 1 step): 4 to 9 s each on 16 vCPUs (AMD EPYC), summing to 20 s."]}}